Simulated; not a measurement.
{"formula": "Cu2Au3", "space_group": "C2/m", "property": "optical response and colour of a metal", "method": {"name": "r²SCAN", "program": "dft", "known_error": "In our tests on 21 metals, its reflectance near 633 nm missed the measured one by 4 percentage points in the median, but by 19 to 28 in copper, TiN and AuAl₂, and in an earlier test by 38 in VN."}, "notes": ["The spectrum is that of independent particles, without local fields or spin–orbit coupling. The free electrons' damping isn't calculated, but taken as 0.1 eV. The transitions between bands are smeared by 0.1 eV, and their lifetimes, which would smooth peaks and dips, are left out.", "A reflectance is a flat surface's at normal incidence, and the colour is that of its mirror reflection in daylight. They and ε are means over polarisations. The film is free-standing and has that mean ε, and the sunlight is AM1.5G. The sphere is far smaller than the wavelength, and a value for a range is a mean over photon energy.", "r²SCAN puts the filled d bands of Cu and Au too high, so any transitions from them begin too low, in a true metal by some tenths of an eV.", "The lowest plasmon is taken as the first energy at which ε₁ rises through zero with an ε₂ under 2, or under 5 if that zero is sharp."], "caution": "The crystal's structure or ground state is in some doubt; see the notes after the results.", "structure": {"cell": {"a": 8.506, "b": 4, "c": 5.944, "beta": 131.05}, "sites": [["Cu", "4i", 0.4082, 0, 0.2113], ["Au", "2a", 0, 0, 0], ["Au", "4i", 0.2044, 0, 0.6239]], "relaxed_in": "r²SCAN", "starting_structure": "a calculated one from the Alexandria database"}, "values": {"unscreened_plasma_energy_of_free_electrons_eV": 8.08, "least_unscreened_plasma_energy_over_polarisations_eV": 7.64, "polarisation_of_plasmon_and_onset": "in the direction in which the crystal conducts best", "lowest_plasmon_eV": null, "interband_onset_eV": null, "reflectance_percent": {"450 nm": 52, "550 nm": 61, "633 nm": 69, "650 nm": 71}, "permittivity_at_633_nm": {"ε1": -9.1, "ε2": 8.0}, "interband_ε2": {"0.5 eV": 61, "0.75 eV": 27, "1 eV": 11, "1.25 eV": 5.0, "1.5 eV": 2.9, "2 eV": 7.5, "3 eV": 7.0, "5 eV": 4.9}, "plasmonic_quality_−ε1/ε2_at_633_nm": 1.1, "colour_CIELAB": {"L*": 83, "a*": 2, "b*": 9, "C*": 9}, "sunlight_absorbed_by_an_opaque_piece_percent": 23, "daylight_through_a_10_nm_film_percent": 41, "width_of_hyperbolic_range_eV": 0.0, "absorption_of_a_small_sphere_in_water_um2_per_um3": {"400 to 700 nm": 29, "700 to 1350 nm": 1.7}, "mean_interband_ε2_from_800_to_2500_nm": 17}, "ground_state": {"method": "r²SCAN", "program": "dft", "energy_above_hull_meV_per_atom": 23, "magnetic_order": "none"}, "notes_on_the_results": {"notes": ["The free electrons' plasma energy is 8.08 eV (8.6 at 60° from a, 8.0 along b and 7.6 at 19° from c). The plasmon is given for light polarised in the direction in which the crystal conducts best. That polarisation's ε₁ first rises through zero at 5.68 eV, but with an ε₂ of 4.2 that is too damped to count as a plasmon. With such a loss a zero counts only if its width is under a fifth of its energy, and this one's width is more than that energy. That polarisation has no plasmon up to 22 eV.", "Up to 8 eV, the mean ε₂ of the transitions between bands has a local peak of 8.1 at 2.2 eV. For light polarised in the direction in which the crystal conducts best, the ε₂ of the transitions between bands is already over 1 at 0.3 eV, the lowest energy that is looked at, so no onset is given.", "At 633 nm, depending on the polarisation, the reflectance runs from 67 to 70%, a contrast of 3 points.", "The absorption of a small sphere of it in water has no strong, clear peak between 0.5 and 5 eV, but rises to 86 μm² per μm³ by 5 eV. The sphere's plasmon needs ε₁ near −3.5 and a small ε₂.", "From 5.51 eV to 5.72 eV, ε₁ is negative for one polarisation and positive for another. But to count as hyperbolic it has to be larger in size than ε₂ in both, and no such range is 0.05 eV wide. Within that stretch it comes nearest at 5.60 eV, where ε is −0.13 + 4.2i at 53° from c and 0.13 + 4.2i at 12° from a.", "The remaining notes are on the crystal's structure and ground state.", "Another structure of this formula, one from Alexandria in space group I4/mmm, lies 23 meV per atom below the crystal."]}, "run_times": {"this_property": ["r²SCAN single point with independent-particle optics (5 atoms, 864 k-points, 432-point k-mesh for the optics, 74 bands, k·p interpolation between the k-points): 2.7 min on 4 vCPUs (Intel Xeon)."]}}